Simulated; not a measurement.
{"formula": "CmPoCl", "space_group": "Pnma", "property": "orbital make-up of the electronic states", "method": {"name": "r²SCAN+rVV10, with Löwdin's projections of the states", "program": "our DFT code", "known_error": "In our tests on 61 crystals, our DFT code and VASP agreed within 0.05 eV on a centre and 1 point on a share nine times in ten, but another choice of orbitals often changes a share by 10 to 60% of itself, and typically moves a centre by 0.1 eV, or by 0.3 for an early metal's d and 0.7 for a metal's p."}, "notes": ["Our DFT code projects the states on free atoms' orbitals, made orthogonal by Löwdin's method, and our own script averages over energy, so counts and shares are approximate.", "A shell's centre is the mean energy of the middle 80% of its filled states, over all its element's atoms, and its marks are the means around their 10% and 90% points. Its count includes its share of the bonds, so a formally empty shell has one too.", "Energies are from the valence-band top, and states are counted down to −12 eV, or −17 for Cm 6d, Po 6p and Cl 3p. A shell may have gaps between its marks, so its centre is a mean and needn't be a level. Weight in a distant band can pull a mark far out, and the centre too.", "In reality the 5f states of Cm are much changed by spin–orbit coupling and by correlation, which are left out, so their figures are only a rough guide.", "The shares of the highest filled and the lowest empty state are means over any states that are degenerate with them. Those within 0.3 eV can differ, since a flatter band nearby can outweigh that state.", "The rest of the states lies in shells that aren't named, such as most elements' outer s, or in no orbital, as between the atoms. Most metals' empty p shells aren't projected on, so their neighbours' counts and shares take in part of that weight.", "The d shell of Cm is wide enough to take in part of the neighbours' states, so its weight in the filled states can be too high.", "These states are calculated without spin–orbit coupling, which would split Po 6p, and could mix or swap the make-up of the band edges.", "The remaining notes are on the crystal's structure and ground state.", "Nearly all the compounds of Cm and Po from which the hull is built are copies of like elements' compounds, so a missing competing phase is likelier than usual.", "The ground state's band edges weren't searched for again with spin–orbit coupling, so its gap with that may be too wide. The ground state's two gaps alone don't show whether spin–orbit coupling has inverted the bands.", "Without spin–orbit coupling, the gap in r²SCAN+rVV10 of a compound of Pb, Bi or Po can be far wider than the real one, as it is in PbTe and Bi₂Te₃.", "With spin–orbit coupling a gap in r²SCAN+rVV10 is usually too narrow, unless the bands are inverted, so it needn't be nearer the real one than the gap without.", "r²SCAN+rVV10 can choose the wrong magnetic order, or give one to a crystal that really has none."], "values": {"filled_shells": {"Cm 6d": {"electrons_per_atom": 1.8, "centre_eV": null, "lower_mark_eV": null, "upper_mark_eV": -0.8}, "Cm 5f": {"electrons_per_atom": 7.1, "centre_eV": -3.69, "lower_mark_eV": -4.0, "upper_mark_eV": -3.4}, "Po 6p": {"electrons_per_atom": 4.4, "centre_eV": -1.74, "lower_mark_eV": -4.0, "upper_mark_eV": -0.5}, "Cl 3p": {"electrons_per_atom": 5.3, "centre_eV": -4.88, "lower_mark_eV": -5.8, "upper_mark_eV": -2.7}}, "shares_within_0.3_eV_of_the_valence_band_top_percent": {"Po 6p": 72, "Cm 6d": 11, "Cl 3p": 10, "Cm 5f": 4, "the rest": 3}, "shares_within_0.3_eV_of_the_conduction_band_bottom_percent": {"Cm 5f": 62, "Cm 6d": 31, "Po 6p": 1, "Cl 3p": 1, "the rest": 6}, "shares_of_the_highest_filled_state_percent": {"Po 6p": 71, "Cl 3p": 16, "Cm 6d": 10, "Cm 5f": 1, "the rest": 3}, "shares_of_the_lowest_empty_state_percent": {"Cm 6d": 64, "Cm 5f": 23, "Po 6p": 1, "the rest": 12}}, "structure": {"cell": {"a": 7.89, "b": 4.437, "c": 9.438}, "sites": [["Cm", "4c", 0.2298, 0.25, 0.1302], ["Po", "4c", 0.4631, 0.25, 0.8343], ["Cl", "4c", 0.3651, 0.25, 0.442]], "relaxed_in": "r²SCAN+rVV10", "starting_structure": "a guess, made by putting other elements into another crystal's structure, with its cell estimated from like compounds, by learned potentials and a fit to DFT's volumes"}, "ground_state": {"method": "r²SCAN+rVV10", "program": "our DFT code", "energy_above_hull_meV_per_atom": 16, "magnetic_order": "antiferromagnetic"}, "notes_on_the_results": {"notes": ["Part of Cm 6d lies far down, among the s bands, which pull its lower mark down to −13.4 eV, and can pull its centre too, which comes out at −3.93 eV, so neither is given as a value.", "The remaining notes are on the crystal's structure and ground state.", "The crystal lies 16 meV per atom above another structure of this formula, one built by analogy in space group P4/nmm."]}, "run_times": {"this_property": ["Our DFT code, r²SCAN+rVV10 single point with density of states (24 atoms, 36 k-points, 294-point k-mesh for the density of states, spin-polarised): 9.2 min on 16 vCPUs (Intel Xeon)."]}}